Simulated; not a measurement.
{"formula": "Na2TlFeF6", "space_group": "R3", "property": "relaxed structure and formation energy", "method": {"name": "r²SCAN+U (U = 2.5 eV on Fe)", "program": "our DFT code", "known_error": "On oxides and halides with a U in our tests, it missed measured formation enthalpies by 0.03 eV per atom and volumes by 1% on average. Its competing phases and elements may have used any of our builds. Put on one zero, their energies agreed within 0.13 meV per atom in nine of ten, but about one magnetic run in fifty ended in another state."}, "notes": ["A learned potential took the relaxation's first steps, and DFT finished it. No distortion of lower symmetry was looked for, except any that an order of spins or orbitals brings, so the crystal may be unstable against one.", "The values with spin–orbit coupling rest on a further run, with no atom moved and the spins started along c. All the others leave it out. In our tests on six compounds, our DFT code and VASP differed by 0.01 eV per atom on average in the coupling's effect on the formation energy.", "The hull is built from a list of measured and predicted phases of these elements, in the same method. Most of those were relaxed by a learned potential and then loosely by DFT, which in a few left the potential's cell as it was.", "The energies of the metals with a U, and of O₂, F₂ and Cl₂, each have a shift that is fitted to measured formation enthalpies.", "In our tests on fluorides of Cr and Co, the method favoured the metal's higher valence by about 0.2 eV per metal atom, which bears on the energy above the hull.", "A label such as Na1 counts that element's sites, in the structure's order.", "The formation energy is relative to bcc Na, hcp Tl, Fe's fitted energy and F₂'s fitted energy.", "Our list of phases has no other structure of this formula, so none was compared.", "Its gap is called direct or indirect in the zone of the magnetic cell, which is twice as large as the crystal's primitive cell and folds its bands.", "In our tests on five chlorides and bromides, the gap in r²SCAN with a U was up to 1.5 eV too narrow. We have tested no fluoride, whose gap may be several eV too narrow.", "r²SCAN+U can choose the wrong magnetic order, or give one to a crystal that really has none."], "caution": "Some of these results are doubtful; see the notes after them.", "structure": {"cell": {"a": 5.758, "c": 15.728}, "sites": [["Na", "3a", 0, 0, 0], ["Na", "3a", 0, 0, 0.4776], ["Tl", "3a", 0, 0, 0.2115], ["Fe", "3a", 0, 0, 0.6776], ["F", "9b", 0.0438, 0.5994, 0.2638], ["F", "9b", 0.0521, 0.3684, 0.4063]], "relaxed_in": "r²SCAN+U (U = 2.5 eV on Fe)", "before_relaxation": {"source": "a calculated one from the Alexandria database", "space_group": "R3", "cell": {"a": 5.878, "c": 15.998}, "sites": [["Na", "3a", 0, 0, 0], ["Na", "3a", 0, 0, 0.48], ["Tl", "3a", 0, 0, 0.2109], ["Fe", "3a", 0, 0, 0.6824], ["F", "9b", 0.0494, 0.6139, 0.27], ["F", "9b", 0.0534, 0.3743, 0.4116]]}}, "values": {"formation_energy_eV_per_atom": -2.648, "energy_above_hull_meV_per_atom": 55, "band_gap_eV": 3.26, "gap_is_direct": true, "least_direct_gap_eV": 3.26, "density_g_per_cm3": 4.63, "volume_Å3_per_atom": 15.06, "magnetic_order": "antiferromagnetic", "kind_of_order_is_decided_in_this_method": false, "net_moment_μB_per_formula_unit": 0.0, "formation_energy_with_spin_orbit_eV_per_atom": -2.629, "band_gap_with_spin_orbit_eV": 3.22, "dimensions_of_bonding": 3, "is_polar": true, "nearest_neighbours_Å": {"Fe–F": 1.93, "Na–F": 2.22, "Tl–F": 2.58}, "neighbours": {"Na1": "6 F (3 at 2.22 and 3 at 2.42 Å)", "Na2": "6 F (3 at 2.28 and 3 at 2.41 Å)", "Tl": "6 F (3 at 2.58 and 3 at 3.04 Å) [3 more F at 3.43 Å]", "Fe": "6 F (3 at 1.93 and 3 at 1.97 Å) [FeF₆ octahedron, angles 83 to 97°]", "F1": "1 Fe at 1.97 Å, 2 Na at 2.22 and 2.41 Å and 1 Tl at 2.58 Å", "F2": "1 Fe at 1.93 Å, 2 Na at 2.28 and 2.42 Å and 1 Tl at 3.04 Å"}, "shortest_distances_of_other_pairs_Å": {"Na–Fe": 3.14, "Na–Tl": 3.33, "Tl–Fe": 3.93}, "lowest_mixture_of_other_formulas": [{"formula": "Na3FeF6", "space_group": "P2_1/c", "share_of_atoms": 0.5, "formation_energy_eV_per_atom": -2.903}, {"formula": "NaTl2FeF6", "space_group": "Fm-3m", "share_of_atoms": 0.5, "formation_energy_eV_per_atom": -2.504, "structure_is_from": "OQMD"}], "energy_above_that_mixture_meV_per_atom": 55}, "notes_on_the_results": {"notes": ["The lowest orders that were compared lie within 1 meV per magnetic atom of each other, so in this method the crystal would order only below about 10 K, if at all, unless other pairs of spins couple more strongly.", "Through its 6 F, Na1 shares a face with 1 Tl, edges with 3 Fe, and corners with 6 Na (Na–F–Na 118 to 149°) and 3 Tl. Through its 6 F, Na2 shares a face with 1 Fe, edges with 3 Tl, and corners with 6 Na (Na–F–Na 118 to 149°) and 3 Fe. Through its 6 F, Tl shares a face with 1 Na, edges with 3 Na, and corners with 3 Na and 6 Fe. Through its 6 F, Fe shares a face with 1 Na, edges with 3 Na, and corners with 3 Na and 6 Tl.", "The magnetic order is undecided, since the lowest states are too close to rank with confidence.", "The gap depends on the order: in r²SCAN+U and on the same k-points, another state, with a net moment of 5.0 μB per formula unit, has a gap that is 0.14 eV narrower.", "Occupations of the d shells' natural orbitals, out of 1 for each spin, with U = 2.5 eV on Fe: Fe, majority 0.99 × 5 and minority 0.20 × 2, 0.08 × 3."]}, "run_times": {"relaxation_and_ground_state": ["The learned potential PET-OMat, first guess at the structure, which DFT may not use (10 atoms): 7 s on 4 vCPUs (Intel Xeon).", "Our DFT code, r²SCAN+U single point, 5 runs (spin-polarised): from 5 s (20 atoms, 25 k-points, light settings) to 15 s (10 atoms, 4×4×4 k-mesh, light settings) on 4 vCPUs, summing to 48 s.", "Our DFT code, r²SCAN+U single point, 5 runs (spin-polarised): from 8 s (20 atoms, 32 k-points, light settings) to 33 s (20 atoms, 200 k-points) on 16 vCPUs (Intel Xeon), summing to 81 s.", "Our DFT code, r²SCAN+U relaxation (10 atoms, 4×4×4 k-mesh, spin-polarised, 6 steps): 13 s on 16 vCPUs (Intel Xeon).", "Our DFT code, r²SCAN+U single point (10 atoms, 50 k-points, light settings): 4 s on 4 vCPUs (AMD EPYC).", "Our DFT code, r²SCAN+U single point with band energies, 3 runs (20 atoms, spin-polarised): from 11 s (24 k-points, bands at 13 k-points) to 1.8 min (200 k-points, bands at 145 k-points) on 16 vCPUs (Intel Xeon), summing to 3.5 min.", "Our DFT code, r²SCAN+U+SOC single point with band energies (20 atoms, 24 k-points, bands at 13 k-points): 28 s on 16 vCPUs (Intel Xeon).", "Together these used 92 vCPU-minutes."]}}